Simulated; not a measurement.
{"formula": "NaClF2", "space_group": "R-3m", "property": "Bader charges", "method": {"name": "r²SCAN, with Bader's analysis of the density", "program": "our DFT code", "known_error": "In our tests on over 100 crystals, our DFT code's and VASP's mean charges of an element differed by 0.01 e in the median, and by about 0.3 e at most, in perchlorates, where our DFT code's match a calculation with all the electrons."}, "notes": ["A Bader charge is not an oxidation state: in a salt it's usually smaller, and in an alloy it also counts how the atoms share the space.", "Our own script averages the atoms' charges, and gives any maximum of the density on a bond between two like atoms of a non-metal or metalloid to those atoms.", "The remaining notes are on the crystal's structure and ground state.", "The gap of a halide in r²SCAN is typically 25 to 35% too narrow, by our tests."], "structure": {"cell": {"a": 3.684, "c": 17.119}, "sites": [["Na", "3a", 0, 0, 0], ["Cl", "3b", 0, 0, 0.5], ["F", "6c", 0, 0, 0.3899]], "relaxed_in": "r²SCAN", "starting_structure": "a calculated one from the Open Quantum Materials Database"}, "values": {"mean_charges_e": {"Na": 0.92, "Cl": 0.32, "F": -0.62}, "mean_basin_volumes_Å3": {"Na": 8.7, "Cl": 26.4, "F": 15.9}}, "ground_state": {"method": "r²SCAN", "program": "our DFT code", "energy_above_hull_meV_per_atom": 9, "magnetic_order": "none"}, "run_times": {"this_property": ["Our DFT code, r²SCAN single point with Bader charges (4 atoms, 675 k-points): 4 s on 4 vCPUs (AMD EPYC)."]}}